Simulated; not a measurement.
{"step": "Sc(CH3CH(CH2)CH3)Cl2* + H* → ScCl2* + CH3CH(CH3)CH3*", "abbreviations": {"CH3CH(CH2)CH3": "isobutyl, C4H9"}, "face": "Al₃Sc(111)", "about": "Part of a network of reactions for the thermal atomic layer deposition of Al3Sc on itself. The slab was cut from the crystal at rev-vdW-DF2's lattice (a = 4.094 Å), and is 7.3 Å thick, with its lowest 50% of atoms held and Al and Sc outermost. In rev-vdW-DF2 it had the lowest surface energy of 9 endings of 5 low-index faces that aren't polar, each in its smallest cell, at chemical potentials midway between those of the film's equilibria with its two neighbouring solids. In rev-vdW-DF2's tests of this slab with Cl, CO and an adatom, a finer k-mesh than the energies' moved an energy of adsorption by up to 0.03 eV (2.3%), a wider cell (where the site was the same) by 0.04 eV (2.8%), and more held layers by 0.11 eV (7.6%), where the percentages are of those energies' mean size.", "method": "Plane-wave PAW DFT in our DFT code. rev-vdW-DF2 made the structures and vibrations, from starts that learned potentials proposed, and r²SCAN+rVV10, optB88-vdW and RPBE are single points on those structures. optB88-vdW is close kin to rev-vdW-DF2, so their agreement shows little, and RPBE has no dispersion, so it binds large fragments too weakly. A star marks what is adsorbed. Each fragment is alone in its cell on a clean face, where a film that grows is crowded and rough. Energies are electronic, with no zero-point energy unless they say so. The slab is Al48Sc16, with its lowest 32 atoms held, in a cell of 1.16 nm² by 27.5 Å, with a dipole correction. Its k-mesh is 2×2 shifted for structures and 3×3 shifted for energies, which are extrapolated from a Gaussian smearing of 0.2 eV. Each energy had a search for lower electronic states. rev-vdW-DF2's also tested for a magnet, and the other methods have spin only where it found one. Wavenumbers are with the slab held still, so by the reduced mass the stretch of a bond to one of its atoms is too low, by up to about half where that atom is much the lighter. Reactants and products are each at their lowest found, and apart, from runs that aren't among those timed here. Atoms count as bonded within 1.22 times the sum of their covalent radii plus 0.1 Å, and hollows of different stacking aren't told apart.", "search": "The learned potential PET-MAD began 18 scans and 40 guesses with the bonds half made, and refined the lowest, which it also tried at 24 other places. Another learned potential climbed from 32 copies of the lowest tops. DFT tried 2 of the lowest paths, and a lower one may exist. Moves between sites and conformers are taken to be faster than the step. One calculator jumped between all these structures, which is the likely cause of any warning on its trajectory's energy.", "known_errors": ["Against 15 barriers of small molecules on Ru, Rh, Ir and NiAl, derived from measurements (three are those of functionals that match molecular beams, one of them RPBE), the mean absolute error was 0.41 eV (46% of the mean size) in rev-vdW-DF2, 0.50 (55%) in r²SCAN+rVV10, 0.35 (39%) in optB88-vdW and 0.16 (18%) in RPBE. On average rev-vdW-DF2 put the 7 from the gas 0.56 eV (77%) too low, the 5 splittings on the surface 0.29 eV (31%) too low and the 3 recombinations 0.28 eV (22%) too high. In rev-vdW-DF2, 29 differences between them of over 0.2 eV (0.87 on average) were 58% off, and 86% had the right sign. So rev-vdW-DF2 missed our pass mark (0.2 eV and 25%, with differences under 50% off and 85% right in sign). RPBE met it. Trends between faces are barely tested. No measured case had a halogen, a precursor or a large ligand, or was on Mo or a silicide.", "In all 26 whole reactions that were checked against tabulated enthalpies (of metal halides, carbonyls and RuO₄), all four methods put the way from the gaseous precursor to the film too far uphill, by a mean 1.6 to 1.9 eV a molecule (47% to 57% of the mean size). Their spread doesn't show this error, and how it's shared among the steps is unknown.", "A random 162 steps were searched again on PET-MAD alone, about three times as hard and from another seed. In rev-vdW-DF2 its top was over 0.1 eV lower (about 14% of a typical barrier) in 24, and that much higher in 11. Only 10 of the lower ones were converged saddles that lead to the products, and those were at most 0.5 eV lower.", "As a test of the program alone, VASP made r²SCAN+rVV10 single points on the same structures for 1099 steps of smaller fragments without spin. Its barriers differed from our DFT code's by a mean 0.004 eV (0.6% of their mean size), and by at most 0.03."], "outcome": "The top is a saddle that was converged on DFT's forces, with a negative curvature along its mode. DFT relaxations from its two sides gave the structures before and after it. Those could stop at 0.05 eV/Å, so either may be a shelf and no true minimum. It's the highest point of a path of several stages, not all of which DFT followed.", "top_above_the_reactants_eV": {"rev-vdW-DF2": 0.75, "r²SCAN+rVV10": 0.82, "optB88-vdW": 0.79, "RPBE": 0.75, "range": "0.07 eV, 9% of their mean size (0.07 eV without RPBE)"}, "reaction_energy_eV": {"rev-vdW-DF2": -0.03, "r²SCAN+rVV10": 0.04, "optB88-vdW": -0.01, "RPBE": -0.38, "range": "0.42 eV, 365% of their mean size (0.07 eV without RPBE)", "signs": "differ, but only by RPBE's"}, "rates": {"about": "By transition-state theory, at kT/h over the highest in free energy of the top and the two sides, with no tunnelling, diffusion or count of equivalent paths. Where two fragments meet, a constant is per site, and is to be multiplied by both coverages. The adsorbate's atoms vibrate harmonically on a rigid slab, with imaginary modes and those under 50 cm⁻¹ raised to that, which understates the entropy of what is loosely bound.", "°C": [200, 300, 400], "forward": {"rev-vdW-DF2_zero_point_change_to_the_top_eV": -0.03, "rev-vdW-DF2_prefactor_over_the_top_at_300_°C_per_s": "8.5e+12", "log10_rate_constant_per_s": {"rev-vdW-DF2": [5.3, 6.6, 7.6], "r²SCAN+rVV10": [4.5, 6.0, 7.0], "optB88-vdW": [4.8, 6.2, 7.3], "RPBE": [5.2, 6.6, 7.6], "range": [0.8, 0.6, 0.6], "range_without_RPBE": [0.8, 0.6, 0.6]}}, "backward": {"rev-vdW-DF2_zero_point_change_to_the_top_eV": -0.19, "rev-vdW-DF2_prefactor_over_the_top_at_300_°C_per_s": "4.1e+11", "log10_rate_constant_per_s": {"rev-vdW-DF2": [5.3, 6.4, 7.2], "r²SCAN+rVV10": [5.2, 6.4, 7.2], "optB88-vdW": [5.1, 6.2, 7.1], "RPBE": [1.5, 3.3, 4.6], "range": [3.8, 3.1, 2.6], "range_without_RPBE": [0.2, 0.2, 0.1]}}}, "in_rev-vdW-DF2": {"apart": {"Sc(CH3CH(CH2)CH3)Cl2*": "Sc to 3 Al and 1 Sc; C to 1 Sc; H to 1 Sc; Cl to 1 Sc (×2)", "H*": "H to 2 Al and 1 Sc", "ScCl2*": "Sc to 3 Al and 2 Sc; Cl to 1 Sc (×2)", "CH3CH(CH3)CH3*": "no bond to the slab"}, "along_the_path": {"before": {"eV_against_the_top_on_the_structures_mesh": -0.32, "parting_Sc1–C2_Å": 2.17, "forming_C2–H17_Å": 2.72, "bonded": "Sc to 3 Al; Cl to 1 Sc (×2); H to 1 Al and 1 Sc"}, "top": {"eV_against_the_top_on_the_structures_mesh": 0.0, "parting_Sc1–C2_Å": 2.19, "forming_C2–H17_Å": 1.78, "bonded": "Sc to 3 Al and 1 Sc; Cl to 1 Sc (×2); H to 1 Al"}, "after": {"eV_against_the_top_on_the_structures_mesh": -0.94, "parting_Sc1–C2_Å": 2.59, "forming_C2–H17_Å": 1.12, "bonded": "Sc to 3 Al and 2 Sc; Cl to 1 Sc (×2)"}}, "at_the_top": {"bonds_to_the_slab_Å": {"Sc1–Al(s)": [2.78, 2.87, 3.02], "Sc1–Sc(s)": [3.67], "Cl15–Sc(s)": [2.61], "Cl16–Sc(s)": [2.61], "H17–Al(s)": [1.99]}, "own_bonds_Å": {"Sc1–C2": 2.19, "C2–C5": 1.51, "C5–C7": 1.53, "C5–C11": 1.53, "Sc1–Cl15": 2.52, "Sc1–Cl16": 2.49, "Sc1–H17": 1.97}, "bader_charge_e": -0.71, "bader_charges_e": {"Sc1": 1.55, "C2": -0.31, "C5": 0.1, "C7": -0.01, "C11": 0.02, "Cl15": -0.75, "Cl16": -0.73}, "work_function_eV": {"clean": 4.43, "with_it": 4.04}, "d_band_centre_of_the_bonded_atoms_when_clean_eV": 1.95, "largest_move_of_a_slab_atom_Å": 0.36, "wavenumbers_cm-1": "834i 50 56 61 68 81 83 90 123 157 158 175 216 250 269 283 291 338 349 394 462 521 701 809 896 940 953 983 1012 1107 1175 1191 1269 1287 1306 1309 1357 1378 1418 1436 1445 1456 2780 2787 2850 2874 2924 2966 2990 3010 3011", "structure_Å": "Sc1 0.00 0.00 2.10; C2 -1.37 1.06 3.44; H3 -1.90 0.08 3.46; H4 -0.48 1.00 4.11; C5 -2.28 2.19 3.89; H6 -2.62 1.96 4.92; C7 -3.54 2.26 3.02; H8 -3.28 2.76 2.06; H9 -3.98 1.27 2.84; H10 -4.31 2.90 3.46; C11 -1.54 3.52 3.92; H12 -0.67 3.48 4.59; H13 -1.17 3.79 2.91; H14 -2.20 4.33 4.27; Cl15 -0.08 -2.47 2.59; Cl16 2.14 1.18 2.58; H17 -1.16 1.56 1.74; Sc(s) 2.50 1.75 0.06; Al(s) -0.38 1.84 -0.07; Al(s) 1.09 -0.69 -0.36; Al(s) -1.87 -0.72 -0.16; Sc(s) -0.34 -3.14 0.09"}}, "run_times": ["a search for a fragment's poses with the learned potential PET-MAD (80 atoms): 617 s on 16 vCPUs (AMD EPYC).", "a search for a step's saddles with the learned potential PET-MAD (81 atoms): 1,797 s on 16 vCPUs (AMD EPYC).", "rev-vdW-DF2 search for a saddle and its ends in our DFT code, with the learned potential PET-MAD choosing the steps (81 atoms): 1,299 s on 16 vCPUs (Intel Xeon).", "rev-vdW-DF2 relaxation of a slab in our DFT code (64 atoms): 17 s on 16 vCPUs (AMD EPYC).", "rev-vdW-DF2 single point on a slab in our DFT code, with a search for lower electronic states, 3 runs (64 to 81 atoms): 16 to 196 s each on 16 vCPUs (AMD EPYC).", "r²SCAN+rVV10 single point on a slab in our DFT code, with a search for lower electronic states, 2 runs (64 to 81 atoms): 87 to 178 s each on 16 vCPUs (AMD EPYC, Intel Xeon).", "optB88-vdW single point on a slab in our DFT code, with a search for lower electronic states, 2 runs (64 to 81 atoms): 23 to 61 s each on 16 vCPUs (AMD EPYC, Intel Xeon).", "RPBE single point on a slab in our DFT code, with a search for lower electronic states, 2 runs (64 to 81 atoms): 19 to 32 s each on 16 vCPUs (AMD EPYC).", "searches for saddles and their ends with a learned potential, and not DFT (81 atoms): 22 s on one shared H100.", "rev-vdW-DF2 force constants of an adsorbate by finite differences in our DFT code, 3 runs (81 atoms): 288 to 1,256 s each on 16 vCPUs (AMD EPYC, Intel Xeon)."]}